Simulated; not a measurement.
{"formula": "HfZrSnN", "space_group": "P-6m2", "property": "orbital make-up of the electronic states", "method": {"name": "r²SCAN, with Löwdin's projections of the states", "program": "our DFT code", "known_error": "In our tests on 61 crystals, our DFT code and VASP agreed within 0.05 eV on a centre and 1 point on a share nine times in ten, but another choice of orbitals often changes a share by 10 to 60% of itself, and typically moves a centre by 0.1 eV, or by 0.3 for an early metal's d and 0.7 for a metal's p."}, "notes": ["Our DFT code projects the states on free atoms' orbitals, made orthogonal by Löwdin's method, and our own script averages over energy, so counts and shares are approximate.", "A shell's centre is the mean energy of the middle 80% of its filled states, over all its element's atoms, and its marks are the means around their 10% and 90% points. Its count includes its share of the bonds, so a formally empty shell has one too.", "What a shell has below the lowest energy that is counted, as in the 2s bands of N, O and F, is left out, so its count can be short.", "Energies are from the Fermi level, and states are counted down to −12 eV, or −17 for Sn 5s. A shell may have gaps between its marks, so its centre is a mean and needn't be a level. Weight in a distant band can pull a mark far out, and the centre too.", "Densities of states are of both spins, and are converged to about 5%, except beside narrow peaks and in dips. Those at the Fermi level are averaged over about 0.1 eV, so beside a steep edge they take in its tail.", "The rest of the states lies in shells that aren't named, such as most elements' outer s, or in no orbital, as between the atoms. Most metals' empty p shells aren't projected on, so their neighbours' counts and shares take in part of that weight.", "These states are calculated without spin–orbit coupling, which would split Hf 5d and Sn 5p."], "values": {"filled_shells": {"Hf 5d": {"electrons_per_atom": 2.8, "centre_eV": -3.48, "lower_mark_eV": -6.9, "upper_mark_eV": -0.5}, "Zr 4d": {"electrons_per_atom": 2.9, "centre_eV": -2.93, "lower_mark_eV": -6.5, "upper_mark_eV": -0.5}, "Sn 5s": {"electrons_per_atom": 1.4, "centre_eV": -8.07, "lower_mark_eV": -10.7, "upper_mark_eV": -4.0}, "Sn 5p": {"electrons_per_atom": 2.7, "centre_eV": -3.65, "lower_mark_eV": -7.9, "upper_mark_eV": -1.4}, "N 2p": {"electrons_per_atom": 4.0, "centre_eV": -5.79, "lower_mark_eV": -6.8, "upper_mark_eV": -4.6}}, "states_at_the_fermi_level_per_eV_per_atom": 0.41, "mean_states_per_eV_per_atom_in_ranges_from_the_fermi_level": {"−1.5 to 0 eV": 0.33, "−0.3 to 0 eV": 0.39, "0 to 0.3 eV": 0.4, "0 to 1.5 eV": 0.56}, "shares_at_the_fermi_level_percent": {"Zr 4d": 40, "Hf 5d": 35, "Sn 5p": 12, "N 2p": 6, "Sn 5s": 2, "the rest": 5}, "states_at_the_fermi_level_per_eV_per_atom_of_its_element": {"Hf 5d": 0.57, "Zr 4d": 0.64, "Sn 5s": 0.037, "Sn 5p": 0.2, "N 2p": 0.097}}, "structure": {"cell": {"a": 3.281, "c": 14.555}, "sites": [["Hf", "2g", 0, 0, 0.3374], ["Zr", "2h", "1/3", "2/3", 0.1657], ["Sn", "1a", 0, 0, 0], ["Sn", "1d", "1/3", "2/3", 0.5], ["N", "2i", "2/3", "1/3", 0.2562]], "relaxed_in": "r²SCAN", "starting_structure": "a calculated one from the Open Quantum Materials Database"}, "ground_state": {"method": "r²SCAN", "program": "our DFT code", "energy_above_hull_meV_per_atom": 97, "magnetic_order": "none"}, "notes_on_the_results": {"notes": ["Within 1.5 eV of the Fermi level the density of states, per eV and atom and averaged over about 0.1 eV, is highest (0.76) at the upper end of that range. Within 1.5 eV of the Fermi level it is lowest (0.24) at −1.40 eV."]}, "run_times": {"this_property": ["Our DFT code, r²SCAN single point with density of states (8 atoms, 432 k-points, 2,645-point k-mesh for the density of states): 55 s on 4 vCPUs (AMD EPYC)."]}}